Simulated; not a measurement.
{"formula": "Cs2CaVCl6", "space_group": "Fm-3m", "property": "magnetic ground state among collinear orders", "method": {"name": "r²SCAN+U+rVV10 (U = 1 eV on V)", "program": "dft", "known_error": "On oxides and halides with a U in our tests, it told rightly whether a magnet has a net moment or is an antiferromagnet in 158 of 184, missed measured ordered moments by 0.3 μB on average, and gave an order to 10 of 11 that really have none. Its competing phases and elements may have used any of our builds. Put on one zero, their energies agreed within 0.13 meV per atom in nine of ten, but about one magnetic run in fifty ended in another state."}, "notes": ["The moments are spins alone, and a site's is that within a sphere whose radius is about 0.4 of its atom's shortest bond.", "In our tests on five chlorides and bromides, the gap in r²SCAN with a U was up to 1.5 eV too narrow."], "caution": "Some of these results are doubtful; see the notes after them.", "structure": {"cell": {"a": 10.377}, "sites": [["Cs", "8c", 0.25, 0.25, 0.25], ["Ca", "4a", 0, 0, 0], ["V", "4b", 0.5, 0.5, 0.5], ["Cl", "24e", 0.2592, 0, 0]], "relaxed_in": "r²SCAN+U+rVV10 (U = 1 eV on V)", "starting_structure": "a calculated one from the Alexandria database"}, "values": {"magnetic_order": "antiferromagnetic", "kind_of_order_is_decided_in_this_method": true, "net_moment_μB_per_formula_unit": 0.0, "site_moments_μB": {"V": [2.5, -2.5]}, "list_of_orders": [{"order": "the ground state's order (spins opposed in 2/3 of the V–V pairs at 7.34 Å)", "energy_meV_per_magnetic_atom": -1.6}, {"order": "spins opposed in half of the V–V pairs at 7.34 Å", "energy_meV_per_magnetic_atom": -1.3}, {"order": "parallel spins", "energy_meV_per_magnetic_atom": 0}, {"order": "no moments", "energy_meV_per_magnetic_atom": 3403}]}, "ground_state": {"method": "r²SCAN+U+rVV10", "program": "dft", "energy_above_hull_meV_per_atom": 14}, "notes_on_the_results": {"notes": ["By their coarse meshes of k-points, the list's energies can be several meV off.", "Spins are opposed in 2/3 of the V–V pairs at 7.34 Å and in none at 10.38 Å. The spins form alternating (100) layers, 5.2 Å apart. With its spins parallel, the net moment is 3.00 μB per formula unit, which counts the spin outside the spheres too. The spins lie 7.3 Å or more apart and hardly couple, so they would be paramagnetic at all but the lowest temperatures.", "This is the lowest state found from four collinear starts. The list's distances and energies, per V, are from rougher runs with fewer k-points, on the structure relaxed from parallel spins. With the full k-points, and relaxed only where that promised a gain, this state lies 1.6 meV per V below parallel spins. Relaxing this order promised next to no gain, so its structure is the one to which the parallel start relaxed. In the list, the state at +3403 is a metal."]}}